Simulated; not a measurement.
{"formula": "Pd6Pt2Al", "space_group": "P4_2/mnm", "property": "electric field gradients and quadrupole couplings", "method": {"name": "r²SCAN", "program": "our DFT code", "known_error": "These runs use's own PAW data, which differ from the ground state's."}, "notes": ["The gradients are for atoms at rest. Vzz is the tensor's principal value of largest size. A coupling is the size of eQVzz/h, for the isotope's tabulated quadrupole moment Q (Stone, IAEA, INDC(NDS)-0833, 2021). A site's number counts its element's sites in the structure's order.", "Spin–orbit coupling is left out, which can move the gradients at and beside Pt. In our tests it moved some heavy elements' by next to nothing, and Bi's in Bi₂Se₃ by over half.", "We haven't compared a gradient at Pt with measurement, so the known error doesn't cover it."], "caution": "Some of these results are doubtful; see the notes after them.", "values": {"sites": {"Pd1": {"Vzz_1e21_V_per_m2": 0.58, "asymmetry": 0.66, "isotope": "105Pd", "quadrupole_coupling_size_MHz": 9.28, "highest_NQR_line_MHz": 2.6}, "Pd2": {"Vzz_1e21_V_per_m2": 1.01, "asymmetry": 0.57, "isotope": "105Pd", "quadrupole_coupling_size_MHz": 16.0, "highest_NQR_line_MHz": 4.56}, "Pt": {"Vzz_1e21_V_per_m2": -2.17, "asymmetry": 0.78, "Vzz_axis": "at right angles to c"}, "Al": {"Vzz_1e21_V_per_m2": 0.58, "asymmetry": 0.23, "isotope": "27Al", "quadrupole_coupling_size_MHz": 2.06, "highest_NQR_line_MHz": 0.613}}}, "structure": {"cell": {"a": 8.279, "c": 3.883}, "sites": [["Pd", "4f", 0.3329, 0.3329, 0], ["Pd", "8i", 0.0014, 0.6704, 0], ["Pt", "4g", 0.3403, 0.6597, 0], ["Al", "2a", 0, 0, 0]], "relaxed_in": "r²SCAN", "starting_structure": "a guess, made by putting other elements into another crystal's structure, and relaxing or resizing it with learned potentials"}, "ground_state": {"method": "r²SCAN", "program": "our DFT code", "energy_above_hull_meV_per_atom": 6, "magnetic_order": "none"}, "notes_on_the_results": {"notes": ["At Pt, a coarser mesh of k-points changes the gradient by 6%.", "By Löwdin's projections in our DFT code, Pt's d orbitals hold 9.03 electrons, and dxy + dx²−y² − (dxz + dyz)/2 − dz² is +0.05, with z along the axis of Vzz. These counts move charge from anions to cations, so they compare only between sites with like neighbours, and to about 0.03 electron. A positive imbalance makes Vzz more positive, but uneven p orbitals, which aren't counted, often outweigh it.", "The gradient at Pd1, Pd2 and Pt is what is left of large parts that cancel. In our repeats of gradients over 0.3 × 10²¹ V/m² that passed our other checks, our DFT code's and VASP's sizes differed by over a quarter at 3 of 36 sites of Pd.", "At Pd1, Pd2 and Al, a coarser mesh of k-points may change the gradient by up to a quarter, or by 0.04 × 10²¹ V/m² where it is small."]}, "run_times": {"this_property": ["Our DFT code, r²SCAN single point with electric field gradients (18 atoms, 704 k-points): 64 s on 4 vCPUs (Intel Xeon).", "Our DFT code, r²SCAN single point with electric field gradients on a coarser k-mesh as a check (18 atoms, 350 k-points): 1.9 min on 4 vCPUs (Intel Xeon).", "Our DFT code, r²SCAN single point (18 atoms, 350 k-points): 87 s on 4 vCPUs (Intel Xeon).", "Together these used 18 vCPU-minutes."]}}